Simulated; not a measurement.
{"formula": "FeSnWO6", "space_group": "C2/c", "property": "electronic permittivity and Born charges", "method": {"name": "HSE06 perturbation theory, with the ions held, on the structure from r²SCAN+U (U = 2.5 eV on Fe and 3 eV on W), in its magnetic order", "program": "dft", "known_error": "In our tests of HSE06 on 15 magnetic insulators, beside four in which it gave no value or didn't finish, the electronic permittivity was typically 6% from the measured one, and no crystal's mean error was much over 10%, except in two compounds of Eu, whose values were 20 and 51% too high."}, "notes": ["The indices and the reflectance, at normal incidence, hold well below the gap and above the vibrations, and the polarisability is by Clausius and Mossotti's relation. A single permittivity is a mean over directions, and the single index and the reflectance follow from the mean electronic permittivity. The principal indices are listed lowest first, and the birefringence is their spread.", "Tensors have x along a and y in the plane of a and b, and a Born tensor is that of the atom at its site's listed position, with a row for each direction of the field. An element's sites are numbered in the structure's order.", "The structure's stability wasn't tested in HSE06.", "The values leave out spin–orbit coupling.", "The remaining notes are on the crystal's structure and ground state.", "In our tests on oxides, the gap in r²SCAN with a U missed measured ones by 0.5 eV on average, and was about as often too wide as too narrow.", "r²SCAN+U can choose the wrong magnetic order, or give one to a crystal that really has none.", "With a U, an order of the d orbitals can distort a crystal far more than it really does."], "caution": "Some of these results are doubtful; see the notes after them.", "structure": {"cell": {"a": 5.09, "b": 8.788, "c": 9.071, "beta": 91.11}, "sites": [["Fe", "4e", 0, 0.3461, 0.25], ["Sn", "4a", 0, 0, 0], ["W", "4e", 0, 0.6638, 0.25], ["O", "8f", 0.1512, 0.1718, 0.6342], ["O", "8f", 0.1669, 0.4813, 0.6249], ["O", "8f", 0.19, 0.1614, 0.1294]], "relaxed_in": "r²SCAN+U (U = 2.5 eV on Fe and 3 eV on W)", "starting_structure": "a calculated one from the Alexandria database"}, "values": {"electronic_permittivity": 5.33, "refractive_index": 2.31, "principal_refractive_indices": [2.158, 2.274, 2.484], "birefringence": 0.326, "reflectance_below_the_gap": 0.157, "electronic_polarisability_Å3_per_formula_unit": 14.3, "electronic_permittivity_tensor": [[5.17, 0, -0.02], [0, 6.17, 0], [-0.02, 0, 4.66]], "born_charges_e": [{"site": "Fe", "mean": 1.88, "tensor": [[2.99, 0, 0.29], [0, 1.21, 0], [0.19, 0, 1.44]]}, {"site": "Sn", "mean": 5.31, "tensor": [[5.11, 0.9, 0.12], [-0.79, 4.89, 0.03], [0, 0.16, 5.94]]}, {"site": "W", "mean": 7.96, "tensor": [[8.3, 0, 0.06], [0, 8.69, 0], [0.14, 0, 6.89]]}, {"site": "O1", "mean": -2.67, "tensor": [[-2.3, 0.73, 0.07], [1.05, -3.41, -1.32], [0.09, -1.3, -2.3]]}, {"site": "O2", "mean": -2.22, "tensor": [[-2.42, -0.69, 1.01], [-0.52, -1.88, 0.45], [1.13, 0.85, -2.36]]}, {"site": "O3", "mean": -2.69, "tensor": [[-3.48, -0.16, -1.31], [0.16, -2.1, -0.57], [-1.39, -0.56, -2.47]]}]}, "ground_state": {"method": "r²SCAN+U", "program": "dft", "energy_above_hull_meV_per_atom": 100, "magnetic_order": "antiferromagnetic"}, "notes_on_the_results": {"notes": ["Where the gap without exact exchange is narrow or closed, as it is here, HSE06's electronic permittivity can be far off.", "The remaining notes are on the crystal's structure and ground state.", "The crystal's relaxation began in space group P-31c with 18 atoms in the primitive cell, and didn't keep that symmetry."]}, "run_times": {"this_property": ["HSE06 single point (36 atoms, 12 k-points, spin-polarised): 11 min on 16 vCPUs (Intel Xeon).", "HSE06 DFPT permittivity and Born charges with their ground state (36 atoms, 12 k-points, further k-points of its own for the field's response, spin-polarised): 12 min on 32 vCPUs (Intel Xeon).", "Together these used 9.6 vCPU-hours."]}}